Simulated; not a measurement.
{"material": "amorphous Sb₁₉Ge₁₂Se₆₉", "family": "infrared chalcogenide glasses", "design": {"base": "Se", "second": "Sb", "second_percent": 19, "third": "Ge", "third_percent": 12, "fourth": null, "fourth_percent": 0}, "nominal_atomic_percent": {"Ge": 12.0, "Sb": 19.0, "Se": 69.0}, "method": "One cell of this glass, which learned potentials quenched from the melt and DFT then relaxed. One cell's values scatter about the glass's. The melts were cooled under a load, which was chosen to bring six trial glasses near their measured densities. So fast a quench leaves more disorder than a real glass has, and the composition may really crystallise or unmix. VASP then calculated the cells in r²SCAN+rVV10 at one k-point, without spin. A learned potential proposes how the ions follow a strain or a field, and directions in which it slides are pinned. That can leave one cell's modulus a fifth too high. The moduli are Voigt's averages, an upper bound. Neighbours are counted within 0.4 Å of the sum of their covalent radii but not across four-membered rings, and their means are over the atoms. The mean bond length averages each kind of bond's median. The formation energy is from the elements' crystals and molecules, with no correction. The electrons' responses are plain r²SCAN's. The spectrum is of independent electrons on a finer mesh, with the empty bands raised by HSE06's shift. Tauc's line is fitted where α is 100,000 to 400,000 per cm. The index is at 1550 nm, from that spectrum alone. The index leaves out the defects' absorption, below the Tauc gap or under 0.25 eV in r²SCAN. A nearly gapless cell's index can be a fifth from the others'.", "check_against_measurements": {"summary": "Against measurements on chalcogenide films and glasses, this method's mean error, and its root-mean-square error in a change, were: density 3% low and 4% (32 cases, and 1 with no value); Young's modulus 14% low and 20% (32 cases); index 7% high and 11% (18 cases); dielectric constant κ 4% high and 24% (8 cases, and 2 with no value); Tauc gap 22% low and 29% (27 cases). Over amorphous materials of all sorts, they were 1% high and 2% for 50 bond lengths, and 1% high and 13% for 53 coordination numbers. Between like materials the Tauc gap did no better than predicting no change. There were too few cases to judge dielectric constant κ. No formation energy or thermal conductivity was compared.", "properties": {"density": {"bar": "met", "least_change_taken_as_resolved": "10%"}, "Young's modulus": {"bar": "missed, with an error in a change of 20%, against a bar of 13% and 44% for predicting no change", "least_change_taken_as_resolved": "22%"}, "refractive index": {"bar": "missed, with an error in a change of 11%, against a bar of 3.5% and 22% for predicting no change", "least_change_taken_as_resolved": "13%"}, "mean bond length": {"bar": "missed, with an error in a change of 2.7% among films, against a bar of 2% and 22% for predicting no change", "least_change_taken_as_resolved": "4%"}, "mean coordination number": {"bar": "missed, with an error in a change of 13% (15% among films), against a bar of 10% and 69% for predicting no change", "least_change_taken_as_resolved": "17%"}}, "failed": {"Tauc gap, between like materials": "an error in a change of 29%, against a bar of 9% and 24% for predicting no change"}}, "atoms_in_the_cell": {"Ge": 12, "Sb": 20, "Se": 71}, "density_g_per_cm3": 4.754, "youngs_modulus_gpa": 20.265, "mean_coordination": 2.485, "mean_bond_length_angstrom": 2.516, "formation_energy_ev_per_atom": -0.146, "bulk_modulus_gpa": 14.742, "shear_modulus_gpa": 7.973, "failures": [], "structure_from_the_learned_potential": {"cubic_cell_side_angstrom": 14.625, "positions_angstrom": {"Ge": [[0.354, 5.426, 13.276], [6.23, 5.109, 1.072], [10.824, 14.542, 2.672], [4.186, 12.979, 2.638], [1.808, 12.915, 9.924], [6.49, 9.858, 11.012], [2.562, 3.793, 10.803], [0.866, 5.144, 4.728], [14.294, 7.93, 11.563], [12.6, 2.371, 4.908], [9.86, 6.091, 7.54], [12.467, 3.64, 8.457]], "Sb": [[0.55, 9.753, 2.698], [2.239, 0.872, 14.095], [9.64, 12.563, 11.098], [7.519, 8.643, 5.769], [9.789, 2.804, 11.382], [12.56, 8.313, 0.725], [3.16, 12.326, 6.767], [10.516, 4.644, 0.686], [7.6, 7.677, 13.914], [0.492, 14.113, 3.024], [8.223, 3.758, 5.858], [4.37, 5.686, 7.985], [11.786, 11.045, 3.724], [13.293, 14.205, 10.561], [5.316, 13.212, 9.901], [13.663, 10.448, 8.678], [3.957, 5.202, 3.781], [7.093, 1.047, 2.242], [13.451, 2.082, 0.686], [7.813, 12.259, 3.735]], "Se": [[13.741, 4.875, 0.544], [12.608, 9.526, 12.176], [13.009, 8.804, 6.652], [4.803, 3.01, 10.721], [11.592, 9.554, 10.062], [1.115, 7.682, 13.43], [3.276, 11.164, 9.275], [6.954, 0.023, 4.585], [1.657, 6.257, 2.818], [9.864, 14.008, 8.95], [14.209, 0.695, 5.218], [14.605, 11.626, 4.414], [13.551, 5.677, 11.394], [4.799, 8.254, 10.4], [13.23, 4.569, 4.254], [3.056, 14.277, 4.249], [12.064, 13.268, 8.421], [2.837, 11.662, 1.124], [8.895, 8.226, 7.981], [4.181, 8.273, 1.104], [5.098, 8.99, 6.876], [5.306, 14.232, 0.952], [2.478, 3.452, 5.089], [7.86, 14.237, 12.11], [10.107, 9.425, 0.741], [12.279, 2.643, 10.629], [4.783, 8.565, 13.448], [11.199, 10.216, 6.141], [9.877, 5.664, 5.217], [8.542, 4.317, 8.46], [5.025, 13.994, 7.453], [12.706, 13.928, 1.428], [6.007, 7.282, 2.2], [13.817, 10.572, 0.592], [5.339, 11.183, 3.569], [2.382, 5.871, 9.832], [8.415, 8.666, 11.659], [0.032, 12.006, 11.181], [1.227, 1.975, 1.798], [10.125, 6.396, 13.359], [5.449, 10.863, 12.931], [8.289, 4.649, 2.141], [4.574, 3.592, 1.734], [1.277, 13.095, 0.053], [11.263, 2.299, 6.898], [2.874, 0.048, 11.076], [9.498, 9.616, 2.989], [12.078, 5.99, 8.386], [6.323, 5.41, 13.377], [7.201, 11.287, 9.322], [0.169, 3.558, 7.935], [3.751, 8.29, 5.025], [6.152, 6.436, 9.754], [13.007, 8.249, 3.295], [6.24, 5.336, 5.703], [10.796, 2.223, 3.291], [8.107, 11.202, 6.105], [2.306, 4.044, 13.168], [9.013, 14.17, 1.184], [1.054, 13.587, 7.757], [10.338, 2.481, 13.932], [11.573, 13.755, 12.42], [7.172, 0.526, 10.062], [14.487, 1.199, 13.094], [4.869, 3.135, 8.39], [10.609, 13.316, 4.666], [1.553, 8.635, 5.796], [0.94, 6.549, 6.713], [9.469, 5.375, 11.303], [1.205, 2.162, 9.571], [0.741, 8.686, 9.618]]}}, "structure_relaxed_by_dft": {"cubic_cell_side_angstrom": 14.603, "positions_angstrom": {"Ge": [[0.484, 5.33, 13.121], [6.291, 5.134, 1.092], [10.732, 14.451, 2.652], [4.083, 12.946, 2.783], [1.764, 12.926, 9.832], [6.428, 9.89, 11.119], [2.617, 3.676, 10.632], [0.79, 5.072, 4.644], [14.463, 7.972, 11.633], [12.462, 2.3, 4.865], [9.817, 6.127, 7.521], [12.505, 3.728, 8.357]], "Sb": [[0.673, 9.639, 2.897], [2.274, 0.84, 14.113], [9.541, 12.546, 11.104], [7.462, 8.64, 5.802], [9.886, 2.799, 11.257], [12.597, 8.204, 0.869], [3.172, 12.408, 6.45], [10.572, 4.629, 0.618], [7.757, 7.672, 13.974], [0.271, 13.903, 3.002], [8.155, 3.829, 5.796], [4.454, 5.803, 8.002], [11.705, 10.933, 3.695], [13.142, 14.306, 10.295], [5.217, 13.213, 9.833], [13.602, 10.562, 8.92], [3.906, 5.188, 3.697], [7.109, 1.048, 2.262], [13.503, 2.082, 0.651], [7.748, 12.233, 3.799]], "Se": [[13.76, 4.771, 0.362], [12.773, 9.529, 12.365], [13.065, 9.022, 6.822], [4.887, 2.973, 10.534], [11.643, 9.504, 10.305], [1.36, 7.542, 13.417], [3.335, 11.218, 9.517], [6.995, 0.064, 4.614], [1.567, 6.253, 2.764], [9.639, 13.791, 8.806], [13.9, 0.488, 5.183], [14.544, 11.584, 4.504], [13.642, 5.767, 11.275], [4.744, 8.256, 10.569], [13.24, 4.327, 3.92], [2.94, 14.249, 4.426], [11.903, 13.034, 8.302], [2.759, 11.618, 1.257], [8.863, 8.27, 7.991], [4.331, 8.388, 1.319], [5.057, 9.053, 6.88], [5.196, 14.21, 1.107], [2.469, 3.431, 5.01], [7.759, 14.278, 12.018], [10.255, 9.535, 0.754], [12.428, 2.792, 10.568], [4.913, 8.738, 13.657], [11.148, 10.167, 6.182], [9.84, 5.734, 5.198], [8.457, 4.381, 8.41], [4.947, 14.031, 7.391], [12.61, 13.761, 1.425], [6.119, 7.254, 2.338], [14.075, 10.305, 0.62], [5.162, 11.267, 3.969], [2.401, 5.811, 9.751], [8.401, 8.703, 11.694], [14.495, 12.165, 11.144], [1.258, 1.918, 1.779], [10.227, 6.366, 13.246], [5.588, 11.03, 13.047], [8.376, 4.672, 2.125], [4.632, 3.577, 1.689], [1.279, 13.04, 0.004], [11.182, 2.367, 6.899], [2.731, 0.175, 10.909], [9.507, 9.475, 2.987], [12.034, 6.076, 8.359], [6.37, 5.486, 13.38], [7.075, 11.258, 9.34], [0.168, 3.54, 7.712], [3.716, 8.226, 5.066], [6.174, 6.523, 9.868], [13.007, 8.231, 3.439], [6.178, 5.406, 5.565], [10.652, 2.161, 3.257], [8.098, 11.185, 6.158], [2.373, 3.873, 13.022], [8.944, 14.077, 1.145], [0.926, 13.382, 7.657], [10.259, 2.485, 13.827], [11.455, 14.0, 12.203], [7.345, 0.537, 9.874], [14.488, 1.02, 13.081], [4.959, 3.237, 8.212], [10.423, 13.202, 4.634], [1.511, 8.544, 5.877], [0.809, 6.413, 6.673], [9.394, 5.347, 11.256], [1.279, 2.075, 9.369], [0.801, 8.78, 9.618]]}}, "run_times": ["melt and quench on a learned NEP in LAMMPS, and an anneal on PET-MAD-S 1.6, 6 runs (97 to 103 atoms): 630 to 675 s each on 4 vCPUs (Intel Xeon).", "r²SCAN+rVV10 relaxation in VASP, 6 runs (97 to 103 atoms): 662 to 2,273 s each on 16 vCPUs (AMD EPYC, Intel Xeon).", "r²SCAN response to a field in VASP, 2 runs (97 to 103 atoms): 1,353 to 1,608 s each on 16 vCPUs (Intel Xeon).", "r²SCAN+rVV10 force constants in VASP, 2 runs (97 to 103 atoms): 387 to 707 s each on 16 vCPUs (AMD EPYC, Intel Xeon).", "r²SCAN+rVV10 elastic constants in VASP, 6 runs (97 to 103 atoms): 523 to 1,063 s each on 16 vCPUs (Intel Xeon).", "HSE06 levels in VASP, 4 runs (97 to 103 atoms): 164 to 214 s each on 16 vCPUs (AMD EPYC, Intel Xeon).", "r²SCAN optical spectrum in VASP, 4 runs (97 to 103 atoms): 398 to 543 s each on 16 vCPUs (Intel Xeon).", "r²SCAN response to a field in VASP, with no result, 2 runs: 101 to 107 s each on 16 vCPUs (AMD EPYC)."]}